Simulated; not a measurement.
{"formula": "AgCuZnSnSe4", "space_group": "I-4", "property": "a calculation that gave no result", "of": {"calculation": "band gap's change with temperature"}, "method": {"name": "the non-adiabatic theory of Allen, Heine and Cardona, with r²SCAN's electrons and harmonic phonons from displaced atoms in a supercell", "program": "dft"}, "notes": ["The remaining notes are on the crystal's structure and ground state.", "r²SCAN+rVV10 puts Cu's and Ag's filled d levels too high, so such a compound's gap is typically 0.6 to 1.1 eV too narrow, and can close."], "structure": {"cell": {"a": 5.804, "c": 11.531}, "sites": [["Ag", "2a", 0, 0, 0], ["Cu", "2c", 0, 0.5, 0.25], ["Zn", "2b", 0, 0, 0.5], ["Sn", "2d", 0, 0.5, 0.75], ["Se", "8g", 0.2257, 0.2497, 0.3727]], "relaxed_in": "r²SCAN+rVV10", "starting_structure": "a calculated one from the Open Quantum Materials Database"}, "ground_state": {"method": "r²SCAN+rVV10", "program": "dft", "energy_above_hull_meV_per_atom": 21, "magnetic_order": "none"}, "notes_on_the_results": {"notes": ["The long polar waves need the crystal's Born charges, which couldn't be had. In r²SCAN the least direct gap is under our limit of 0.3 eV, below which the response to a field may not be converged."]}, "run_times": {"this_calculation": ["r²SCAN single point (8 atoms, 200 k-points): 13 s on 4 vCPUs (AMD EPYC).", "r²SCAN DFPT permittivity and Born charges with their ground state (8 atoms, 200 k-points, 8×8×8 k-mesh for the density and further k-points of its own for the field's response): 5.2 min on 4 vCPUs (AMD EPYC 9R45).", "The learned potential PET-OMAD, relaxation, and quasi-harmonic phonons in supercells (8-atom unit cell): 1.8 min on 4 vCPUs (AMD EPYC).", "r²SCAN+rVV10 single point, 7 runs (8 atoms, 200 k-points): 13 to 17 s each on 4 vCPUs (AMD EPYC), summing to 1.7 min.", "r²SCAN+rVV10 single point with band energies, 7 runs (8 atoms): from 9 s (128 k-points, bands at 97 k-points) to 16 s (200 k-points, bands at 150 k-points) on 16 vCPUs (AMD EPYC), summing to 86 s.", "The learned potential PET-MAD, relaxation, and quasi-harmonic phonons in supercells (8-atom unit cell): 2.5 min on 4 vCPUs (AMD EPYC).", "Together these used 69 vCPU-minutes."]}}